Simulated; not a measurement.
{"formula": "AgAlO2", "space_group": "Pna2_1", "property": "point defect", "of": {"defect": "Mn on Al's site"}, "method": {"name": "DD-RSH-CAM supercell at one k-point, with the atoms held where r²SCAN left them after a search in PBEsol, and corrected for its size", "program": "VASP 6.6.1, with our DFT code for the band gap and the permittivities, and pydefect 0.10.1 for the correction", "known_error": "Only four levels of V to Ni in semiconductors were checked, which were 0.5 eV from measured ones on average and up to 1.2."}, "notes": ["Charges from +4 to 0 were calculated, in a supercell of 64 atoms whose images lie 10.3 Å apart. There, at one mean-value k-point, away from Γ, VASP relaxed 26 defect structures with PBEsol, and then, with r²SCAN, the best at each charge that the defect held. A relaxation stops, often at its first step in the second functional, once it is predicted to gain under 4 meV more in the first or 8 meV in the second, and that gain is counted. One that runs out of steps may have up to 50 meV left. The size correction (after Kumagai and Oba) uses a static permittivity of 7.6 to 9.8 by axis.", "VASP then ran DD-RSH-CAM on four of the defect's structures and on the perfect cell, with the atoms held. Those are the states that were stable in r²SCAN or might become so, and the hybrid hasn't tested any other charge. The valence-band top is the perfect cell's highest level, moved by r²SCAN's step from its k-point to the true top, and the gap of 3.9 eV is DD-RSH-CAM's by our DFT code. DD-RSH-CAM's share of exact exchange falls from 100% at short range to 26% at long range, which is the inverse of the crystal's electronic permittivity, and is half way between at 0.3 Å.", "Only the nearest neighbours are listed, so longer bonds may be left out.", "In our tests on nine oxides of Zn, Cd or main-group metals, DD-RSH-CAM's gap was always wider than the measured one, by 0.7 eV on average. So this gap may be too wide, and levels may lie nearer one edge or both than is given.", "The remaining notes are on the crystal's structure and ground state.", "A real form can lie above another if it is made at high pressure or temperature. DFT can also misrank two forms, as r²SCAN puts rutile above anatase, and hcp Co above bcc.", "r²SCAN puts Cu's and Ag's filled d levels too high, so such a compound's gap is typically 0.8 to 1.5 eV too narrow, and can close."], "caution": "Some of these results are doubtful; see the notes after them.", "values": {"host_band_gap_eV": 3.89, "stable_charges": [1, 0], "further_charges_may_be_stable": true, "transition_levels": [{"charges": "+1/0", "above_valence_band_eV": 1.13, "below_conduction_band_eV": 2.77}]}, "structure": {"cell": {"a": 5.395, "b": 6.97, "c": 5.417}, "sites": [["Ag", "4a", 0.053, 0.135, 0], ["Al", "4a", 0.0643, 0.6245, -0.0002], ["O", "4a", 0.0313, 0.5682, 0.3145], ["O", "4a", 0.1217, 0.1735, 0.4355]], "relaxed_in": "r²SCAN", "starting_structure": "a measured one from the Crystallography Open Database"}, "ground_state": {"method": "r²SCAN", "program": "our DFT code", "energy_above_hull_meV_per_atom": 83, "magnetic_order": "none"}, "notes_on_the_results": {"notes": ["As the Fermi level rises through the gap, the defect's charge goes from +1 to 0. (+1/0) lies 1.13 eV above the valence-band top and 2.77 eV below the conduction-band bottom. No negative state was found to be stable in the gap.", "Counting from the valence-band top, the study from r²SCAN's energies, in HSE06's gap of 2.4 eV, has (+2/+1) at 0.65 eV; (+1/0) at 1.54 eV. That puts (+2/+1) 1.74 eV and (+1/0) 0.84 eV below HSE06's conduction-band bottom.", "At a charge of +1, with three unpaired electrons and 89% of the atoms' spin on one Mn, it has 4 O at 1.78 to 1.82 Å, where Al had 4 O at 1.76 Å. At a charge of 0, with four unpaired electrons and 97% of the atoms' spin on one Mn, it has 4 O at 1.85 to 1.90 Å, where Al had 4 O at 1.76 Å.", "In DD-RSH-CAM some of the charge is in a band at a charge of +4, so that state is left out.", "Where Mn has a partly filled d or f shell, its levels are less sure, since its structures and spins are r²SCAN's, and a hybrid too can misplace such a shell. No run was made at a negative charge, since the search stops where PBEsol shows no level of the defect's own for more electrons, so such a state isn't ruled out.", "The remaining notes are on the crystal's structure and ground state.", "The crystal lies 83 meV per atom above another structure of this formula, a measured one (COD 1509232) in space group P6_3/mmc."]}, "run_times": {"this_property": ["Our DFT code, r²SCAN DFPT permittivity and Born charges with their ground state (16 atoms, 96 k-points, further k-points of its own for the field's response): 37 s on 16 vCPUs (AMD EPYC).", "Our DFT code, RPA@r²SCAN dielectric matrix at one q-point with its ground state (16 atoms, 2 k-points, 850 empty bands, 150 eV screening cutoff): 13 s on 16 vCPUs (AMD EPYC).", "Our DFT code, DD-RSH-CAM single point (16 atoms, 90 k-points): 1.7 min on 16 vCPUs (AMD EPYC).", "Our DFT code, r²SCAN single point (16 atoms, 54 k-points): 9 s on 4 vCPUs (AMD EPYC).", "Our DFT code, HSE06 single point (16 atoms, 90 k-points): 58 s on 16 vCPUs (AMD EPYC).", "Our DFT code, r²SCAN single point with band energies (16 atoms, 108 k-points, bands at 4 k-points): 19 s on 4 vCPUs (AMD EPYC).", "Our DFT code, r²SCAN DFPT Γ-point phonons, permittivity and Born charges with their ground state (16 atoms, 96 k-points, further k-points of its own for the field's response): 84 s on 16 vCPUs (AMD EPYC).", "pydefect, finite-size charge corrections, 25 runs: 2 to 3 s each on 4 vCPUs, summing to 61 s.", "Its runs, timed or not, include those on the perfect crystal, and the semilocal search for the defect's structures."]}}